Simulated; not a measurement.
{"formula": "Ti2MnIr", "space_group": "P4/mmm", "property": "Mössbauer parameters", "of": {"nucleus": "193Ir"}, "method": {"name": "r²SCAN", "program": "dft", "known_error": "These runs use's own PAW data, which differ from the ground state's."}, "notes": ["Spin–orbit coupling is left out, which can move the gradients at and beside Ir. In our tests it moved some heavy elements' by next to nothing, and Bi's in Bi₂Se₃ by over half."], "structure": {"cell": {"a": 4.291, "c": 3.031}, "sites": [["Ti", "2e", 0, 0.5, 0.5], ["Mn", "1a", 0, 0, 0], ["Ir", "1c", 0.5, 0.5, 0]], "relaxed_in": "r²SCAN", "starting_structure": "a calculated one from the Open Quantum Materials Database"}, "values": {"sites": {"Ir": {"isomer_shift_mm_per_s": 1.97, "quadrupole_splitting_mm_per_s": 3.66, "Vzz_1e21_V_per_m2": 23.7, "asymmetry": 0, "Vzz_axis": "along c"}}}, "ground_state": {"method": "r²SCAN", "program": "dft", "energy_above_hull_meV_per_atom": 37, "magnetic_order": "none"}, "notes_on_the_results": {"notes": ["The parameters are for atoms at rest. Velocities are for the γ ray of 73 keV. The splitting has the sign of eQVzz, for the ground level's tabulated quadrupole moment Q of +751 mb (Stone, IAEA, INDC(NDS)-0833, 2021).", "By Löwdin's projections in the DFT code, Ir's d orbitals hold 7.96 electrons, and dxy + dx²−y² − (dxz + dyz)/2 − dz² is +0.05, with z along the axis of Vzz. These counts move charge from anions to cations, so they compare only between sites with like neighbours, and to about 0.03 electron. A positive imbalance makes Vzz more positive, but uneven p orbitals, which aren't counted, often outweigh it.", "The isomer shift is against Ir metal, from the density at the nucleus by a straight line that is fitted to the measured shifts of 7 sites. So few sites make the known error itself unsure, and five of them are complex ions, which we calculated in salts of our own choice.", "The remaining notes are on the crystal's structure and ground state.", "The crystal lies 37 meV per atom above another structure of this formula, one from the Materials Project in space group Fm-3m."]}, "run_times": {"this_property": ["r²SCAN single point with electric field gradients (4 atoms, 17,576 k-points): 31 s on 4 vCPUs (AMD EPYC).", "r²SCAN single point with electric field gradients on a coarser k-mesh as a check (4 atoms, 7,056 k-points): 34 s on 4 vCPUs (Intel Xeon).", "r²SCAN single point (4 atoms, 3,630 k-points): 12 s on 4 vCPUs (AMD EPYC).", "Together these used 5.1 vCPU-minutes."]}}